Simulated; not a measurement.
{"formula": "CaSe", "space_group": "Fm-3m", "property": "relaxed structure and ground state", "method": {"name": "rev-vdW-DF2", "program": "VASP 6.6.1", "in_general": "The crystal is relaxed with density functional theory in VASP, a plane-wave PAW code, using rev-vdW-DF2, a nonlocal van der Waals functional, with spin. DFT starts from a learned potential's guess (PET-MAD or PET-OMat) where that lies near the starting structure, and from the starting structure too where the guess goes far. A few collinear magnetic orders are tried wherever a moment survives, and the relaxation keeps the starting symmetry unless such an order lowers it. All this is at 0 K, for perfectly ordered crystals, without zero-point energy, spin–orbit coupling or a Hubbard U. VASP gives the energies, forces and stresses, and our own optimiser moves the atoms and the cell, with the stress corrected for the finite cutoff."}, "structure": {"cell": {"a": 5.903}, "sites": [["Ca", "4a", 0, 0, 0], ["Se", "4b", 0.5, 0.5, 0.5]], "relaxed_in": "rev-vdW-DF2", "starting_structure": "a measured one from the Crystallography Open Database", "before_relaxation": {"space_group": "Fm-3m", "cell": {"a": 5.91}, "sites": [["Ca", "4a", 0, 0, 0], ["Se", "4b", 0.5, 0.5, 0.5]]}}, "values": {"volume_Å3_per_atom": 25.71, "density_g_per_cm3": 3.84, "formation_energy_eV_per_atom": -2.111, "band_gap_eV": 1.98, "least_direct_gap_eV": 2.92, "magnetic_order": "none"}, "measured": ["Measured at an unlisted temperature: a = 5.910 Å (Wyckoff, Crystal Structures, volume 1, 1963; COD 9008607). That cell is probably in the old kX units, and so may be 0.2% too short. The relaxed volume is 0.3% smaller."], "notes_on_the_results": {"notes": ["Relaxed CaSe: space group Fm-3m, 2 atoms in the primitive cell, 25.71 Å³ per atom, 3.84 g/cm³", "Neighbours: Ca has 6 Se at 2.95 Å [CaSe₆ octahedron]. Se has 6 Ca at 2.95 Å.", "Formation energy: −2.111 eV per atom, from fcc Ca (space group Fm-3m) and trigonal Se (space group P3_121).", "Magnetism: no moments survive from a start with parallel spins.", "Band gap (rev-vdW-DF2): 1.98 eV, indirect, from Γ to X. The least direct gap is 2.92 eV, at X."]}, "run_times": {"this_calculation": ["The learned potential PET-MAD, first guess at the structure, which DFT may not use (2 atoms): 12 s on 4 vCPUs (Intel Xeon).", "VASP, rev-vdW-DF2 single point, 2 runs (2 atoms): 12 s (5×5×5 k-mesh, spin-polarised, light settings) and 21 s (7×7×7 k-mesh) on 16 vCPUs (AMD EPYC).", "The learned potential PET-OMat, finite-difference Hessian to precondition DFT's relaxation (2 atoms): 12 s on 4 vCPUs (AMD EPYC).", "VASP, rev-vdW-DF2 relaxation (2 atoms, 5×5×5 k-mesh, 3 steps): 17 s on 16 vCPUs (AMD EPYC).", "VASP, rev-vdW-DF2 single point with band energies (2 atoms, 6×6×6 k-mesh, bands at 52 k-points): 16 s on 16 vCPUs (Intel Xeon).", "Together these used 19 vCPU-minutes."]}}